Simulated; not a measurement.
{"formula": "PuTi2O6", "space_group": "C2/m", "property": "Bader charges", "method": {"name": "r²SCAN+U (U = 1 eV on Pu and 1.4 eV on Ti), with Bader's analysis of the density", "program": "our DFT code", "known_error": "In our tests on over 100 crystals, our DFT code's and VASP's mean charges of an element differed by 0.01 e in the median, and by about 0.3 e at most, in perchlorates, where our DFT code's match a calculation with all the electrons."}, "notes": ["Sites are numbered by element in the order of the structure's list, and are given only where an element's atoms differ by 0.05 e or more.", "A Bader charge is not an oxidation state: in a salt it's usually smaller, and in an alloy it also counts how the atoms share the space.", "Our own script averages the atoms' charges, and gives any maximum of the density on a bond between two like atoms of a non-metal or metalloid to those atoms.", "The values leave out spin–orbit coupling.", "The remaining notes are on the crystal's structure and ground state.", "r²SCAN+U can choose the wrong magnetic order, or give one to a crystal that really has none."], "caution": "The crystal's structure or ground state is in some doubt; see the notes after the results.", "structure": {"cell": {"a": 9.864, "b": 3.757, "c": 6.926, "beta": 119.6}, "sites": [["Pu", "2a", 0, 0, 0], ["Ti", "4i", 0.1771, 0, 0.6111], ["O", "4i", 0.0235, 0, 0.6921], ["O", "4i", 0.2758, 0, 0.4], ["O", "4i", 0.3509, 0, 0.8986]], "relaxed_in": "r²SCAN+U (U = 1 eV on Pu and 1.4 eV on Ti)", "starting_structure": "a calculated one from the Open Quantum Materials Database"}, "values": {"mean_charges_e": {"Pu": 2.57, "Ti": 2.39, "O": -1.23}, "charges_of_unlike_sites_e": {"O1": -1.22, "O2": -1.26, "O3": -1.19}, "mean_basin_volumes_Å3": {"Pu": 15.8, "Ti": 6.9, "O": 13.7}}, "ground_state": {"method": "r²SCAN+U", "program": "our DFT code", "energy_above_hull_meV_per_atom": 2, "magnetic_order": "ferromagnetic", "kind_of_order_is_decided_in_this_method": false}, "notes_on_the_results": {"notes": ["The remaining notes are on the crystal's structure and ground state.", "Learned potentials relaxed some other structures of this formula and put them higher, and DFT didn't calculate them, so one may still be lower.", "The ground state's moments on plutonium are the spins alone, without the orbital moments that spin–orbit coupling brings. The real moments on plutonium, and their order, may be quite different, or they may vanish.", "The magnetic order is undecided, since the lowest states are too close to rank with confidence.", "The gap depends on the order: in r²SCAN+U and on the same k-points, another state, with opposed spins and no net moment, has a gap that is 0.30 eV wider."]}, "run_times": {"this_property": ["Our DFT code, r²SCAN+U single point with Bader charges (9 atoms, 576 k-points, spin-polarised): 43 s on 16 vCPUs (Intel Xeon)."]}}